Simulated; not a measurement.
{"formula": "TaCoGe", "space_group": "Pnma", "property": "electric field gradients and quadrupole couplings", "method": {"name": "r²SCAN", "program": "dft", "known_error": "In our tests on 74 crystals, 83 quadrupole couplings of various elements lay typically 10% from the measured ones, and within 25% four times in five, though small ones can be far off."}, "notes": ["The gradients are for atoms at rest. Vzz is the tensor's principal value of largest size. A coupling is the size of eQVzz/h, for the isotope's tabulated quadrupole moment Q (Stone, IAEA, INDC(NDS)-0833, 2021).", "Spin–orbit coupling is left out, which can move the gradients at and beside Ta. In our tests it moved some heavy elements' by next to nothing, and Bi's in Bi₂Se₃ by over half.", "The remaining notes are on the crystal's structure and ground state.", "A real form can lie above another if it is made at high pressure or temperature. DFT can also misrank two forms, as r²SCAN puts rutile above anatase, and hcp Co above bcc.", "r²SCAN puts the magnetic metals Cr, Fe and Co too low in energy beside many of their compounds, so one that has been made can seem unstable, most of all where that element is among its competing phases."], "caution": "Some of these results are doubtful; see the notes after them.", "structure": {"cell": {"a": 6.278, "b": 3.718, "c": 7.081}, "sites": [["Ta", "4c", 0.0205, 0.25, 0.1832], ["Co", "4c", 0.1394, 0.25, 0.5634], ["Ge", "4c", 0.2695, 0.25, 0.8819]], "relaxed_in": "r²SCAN", "starting_structure": "a calculated one from the Materials Project"}, "values": {"sites": {"Ta": {"Vzz_1e21_V_per_m2": -12.6, "asymmetry": 0.65, "isotope": "181Ta", "quadrupole_coupling_size_MHz": 967, "highest_NQR_line_MHz": 198}, "Co": {"Vzz_1e21_V_per_m2": 1.98, "asymmetry": 0.34, "Vzz_axis": "at 73° to its shortest bond (to Ge)", "isotope": "59Co", "quadrupole_coupling_size_MHz": 20.1, "highest_NQR_line_MHz": 4.26}, "Ge": {"Vzz_1e21_V_per_m2": 2.91, "asymmetry": 0.59, "isotope": "73Ge", "quadrupole_coupling_size_MHz": 13.8, "highest_NQR_line_MHz": 2.24}}}, "ground_state": {"method": "r²SCAN", "program": "dft", "energy_above_hull_meV_per_atom": 111, "magnetic_order": "none"}, "notes_on_the_results": {"notes": ["By Löwdin's projections, Co's d orbitals hold 7.99 electrons, and dxy + dx²−y² − (dxz + dyz)/2 − dz² is +0.06, with z along the axis of Vzz. These counts move charge from anions to cations, so they compare only between sites with like neighbours, and to about 0.03 electron. A positive imbalance makes Vzz more positive, but uneven p orbitals, which aren't counted, often outweigh it.", "At Ta and Ge, a coarser mesh of k-points may change the gradient by up to a quarter, or by 0.04 × 10²¹ V/m² where it is small.", "The remaining notes are on the crystal's structure and ground state.", "The crystal lies 111 meV per atom above another structure of this formula, one from Alexandria in space group F-43m."]}, "run_times": {"this_property": ["r²SCAN single point with electric field gradients (12 atoms, 1,176 k-points): 10 s on 16 vCPUs (AMD EPYC).", "r²SCAN single point with electric field gradients (12 atoms, 540 k-points): 23 s on 4 vCPUs (AMD EPYC).", "r²SCAN single point (12 atoms, 540 k-points): 33 s on 4 vCPUs (AMD EPYC).", "Together these used 6.4 vCPU-minutes."]}}